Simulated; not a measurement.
{"formula": "Cu3TaSe3S", "space_group": "R3m", "property": "band gap", "method": {"name": "HSE06, without phonons or spin–orbit coupling, but for the values that name the coupling", "program": "dft", "known_error": "In our tests on nine compounds of Cu with an early transition metal, HSE06 was usually too wide, by 0.3 eV on average, and in two such oxides of Ag it was within 0.25."}, "notes": ["The change that spin–orbit coupling makes to the gap is from HSE06 made self-consistent with it.", "Coordinates of k are in the reciprocal axes of the conventional cell."], "values": {"band_gap_eV": 2.51, "gap_type": "indirect", "valence_top_at": "zone-boundary point k = (0, 0, 1.5)", "conduction_bottom_at": "zone-boundary point k = (0.5, 0, 0.5)", "least_direct_gap_eV": 3.1, "least_direct_gap_at": "zone-boundary point k = (0.5, 0, 0.5)", "band_gap_with_spin_orbit_eV": 2.47, "least_direct_gap_with_spin_orbit_eV": 3.08}, "structure": {"cell": {"a": 7.89, "c": 9.894}, "sites": [["Cu", "9b", 0.1637, 0.8363, 0], ["Ta", "3a", 0, 0, 0.1703], ["Se", "9b", 0.1689, 0.8311, 0.25], ["S", "3a", 0, 0, 0.9368]], "relaxed_in": "r²SCAN", "starting_structure": "a calculated one from the Materials Project"}, "ground_state": {"method": "r²SCAN", "program": "dft", "energy_above_hull_meV_per_atom": 0, "band_gap_eV": 1.82, "band_gap_with_spin_orbit_eV": 1.79, "magnetic_order": "none"}, "run_times": {"this_property": ["HSE06 single point with band energies, 2 runs (8 atoms): 17 s (3×3×3 k-mesh, bands at 2 k-points) and 33 s (54 k-points, bands at 4 k-points) on 16 vCPUs (AMD EPYC).", "HSE06+SOC single point with band energies (8 atoms, 3×3×3 k-mesh, bands at 2 k-points): 2.5 min on 16 vCPUs (AMD EPYC).", "Together these used 53 vCPU-minutes."]}}